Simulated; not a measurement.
{"formula": "BaHf4N6", "space_group": "Cmcm", "property": "band gap", "method": {"name": "HSE06, without phonons or spin–orbit coupling, but for the values that name the coupling", "program": "dft", "known_error": "In our tests on 150 semiconductors to which it gave 1 to 4 eV, HSE06 missed the measured gap by 0.3 eV on average, and was up to about 1 eV too narrow in ionic ones."}, "notes": ["The change that spin–orbit coupling makes to the gap is from HSE06 made self-consistent with it.", "Coordinates of k are in the reciprocal axes of the conventional cell."], "values": {"band_gap_eV": 1.25, "gap_type": "direct", "valence_top_at": "zone-boundary point k = (0, 1, 0)", "conduction_bottom_at": "zone-boundary point k = (0, 1, 0)", "least_direct_gap_eV": 1.25, "band_gap_with_spin_orbit_eV": 1.24, "least_direct_gap_with_spin_orbit_eV": 1.24}, "structure": {"cell": {"a": 3.228, "b": 10.766, "c": 17.15}, "sites": [["Ba", "4c", 0, 0.1504, 0.25], ["Hf", "8f", 0, 0.1019, 0.6364], ["Hf", "8f", 0, 0.369, 0.5451], ["N", "4a", 0, 0, 0], ["N", "4c", 0, 0.8457, 0.25], ["N", "8f", 0, 0.2634, 0.0783], ["N", "8f", 0, 0.4766, 0.6432]], "relaxed_in": "r²SCAN", "starting_structure": "a calculated one from the Alexandria database"}, "ground_state": {"method": "r²SCAN", "program": "dft", "energy_above_hull_meV_per_atom": 16, "band_gap_eV": 0.75, "band_gap_with_spin_orbit_eV": 0.74, "magnetic_order": "none"}, "run_times": {"this_property": ["HSE06 single point with band energies, 2 runs (22 atoms): 23 s (15 k-points, bands at 1 k-point) and 54 s (54 k-points, bands at 3 k-points) on 16 vCPUs (AMD EPYC).", "HSE06+SOC single point with band energies (22 atoms, 15 k-points, bands at 1 k-point): 2.2 min on 32 vCPUs (AMD EPYC).", "Together these used 90 vCPU-minutes."]}}